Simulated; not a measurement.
{"material": "amorphous HfSiO₄ on monolayer WSe₂", "family": "amorphous insulators on monolayer channels", "design": {"channel": "WSe2", "host": "Hf", "guest": "Si", "share": 0.5, "nitrogen": 0}, "what": "one periodic stack of amorphous HfSiO₄ and monolayer WSe₂, with two interfaces", "formula": "Hf21W12H8O88Se24Si21", "method": "A stack is periodic, with one perfect trigonal prismatic sheet of 12 formula units between the two faces of a film of the insulator. The film was melted and quenched alone by the learned potential PET-MAD, with every mass set to 25 u, and four hydrogens on each face, which extra anions balance (two H₂O in an oxide). Restraints kept it within 21 Å, the anions apart, and each hydrogen on an anion near its face. That potential, with D3's dispersion, laid the sheet on the film and set the stack's height. Then r²SCAN+rVV10 relaxed its atoms for up to about eight steps at Γ, and r²SCAN at one other k-point lined up the sheet and the film's middle by the potentials at their atoms. The insulator's edges are medians over 6 cells of the glass alone, which PET-MAD quenched and r²SCAN relaxed. They are from PBE0 with 1/ε∞ of exact exchange, in one snapshot of PET-MAD's zero-point and 300 K vibrations. The sheet is cut from the 2H crystal, as r²SCAN+rVV10 relaxes that. Its edges are the free sheet's in HSE06, each moved as spin–orbit coupling moves r²SCAN's. The code is our DFT code, but for the crystal, the spin–orbit shifts and the glass's ε∞, which are VASP's.", "check_against_measurements": {"summary": "This method failed its check, against 20 barriers for holes by photoemission on MoS₂ and WS₂ of one or more layers. A change of insulator was 1.31 eV off (root mean square), where 0.5 was allowed and predicting no change gives 1.28. The values were 1.0 eV off, and the worst, one each of TiO₂ and ZnO, 2.5 eV. Three changes of channel on silica were 0.95 eV off, against 0.57. Six conduction edges by internal photoemission were from 0.4 eV too low to 1.4 eV too high. These figures are from before hydrogen was tethered to the anions in the melt. The channel's gap, which the barrier for electrons subtracts, is unchecked, as are the density, the permittivity and the bonds.", "properties": {}}, "caveats": ["The barriers rest on the dipoles of the film's faces, which the potential and the assumed amount of hydrogen set, and the standard errors leave that out. The potential feels no long-range field, and nothing keeps a film unpolarised. So a stack's barriers are for the film's middle, between faces whose own can differ by 2 eV. An insulator that is grown on a sheet may meet it quite differently, and its screening of the sheet's gap isn't included.", "A stack has a gap if r²SCAN gives it over 0.3 eV at its one k-point. The others are averaged in, and the mean is unsound if they are the majority.", "By our own rule, a cell is partly crystallised if its cations' strongest Bragg peak is over half a perfect crystal's. Glassy ones have 0.15 to 0.4 of it, and some lie between.", "The hybrid's gaps of these glasses can miss those of real films by about 2 eV either way. Silica's is 9.9 eV against a measured 8.9 (Afanas'ev and Stesmans, 2000).", "The quick quench leaves defects in some films, such as molecules of water, or silicon with under four anions."], "against_photoemission": "This very pair wasn't compared. In the check's SiO₂ on multilayer WSe₂, the insulator's conduction edge over the channel's valence edge is 0.41 eV below one group's measured value. This design may miss by another amount.", "this_stack": {"electron_barrier_ev": 0.657, "hole_barrier_ev": 5.141, "r2scan_gap_at_one_k_point_ev": 1.359}, "mean_of_all_stacks": {"electron_barrier_ev": 1.395, "hole_barrier_ev": 4.403, "percent_with_a_gap": 100.0}, "partly_crystallised": false, "strongest_bragg_peak_of_the_cations": 0.208, "closest_pair_across_without_hydrogen": {"atoms": "Se–O", "angstrom": 3.09}, "hydrogens_on_no_anion": 0, "oxygens_with_two_or_more_hydrogens": 0, "silicons_with_under_four_anions": 0, "quench_ps": 13.8, "structure_from_learned_potential": {"lattice_angstrom": [[11.424, 0.0, 0.0], [-5.712, 9.894, 0.0], [0.0, 0.0, 27.521]], "sites_fractional": [["W", 0.1637, 0.6728, 0.0602], ["Se", 0.8301, 0.3381, 0.9993], ["Se", 0.8317, 0.3383, 0.1205], ["W", 0.3308, 0.0057, 0.0608], ["Se", 0.9974, 0.6713, 0.9995], ["Se", 0.9968, 0.6716, 0.1206], ["W", 0.1634, 0.1708, 0.0598], ["Se", 0.8309, 0.8377, 0.9992], ["Se", 0.8309, 0.839, 0.1202], ["W", 0.3315, 0.5048, 0.0599], ["Se", 0.9977, 0.1714, 0.9988], ["Se", 0.9963, 0.1704, 0.1192], ["W", 0.4976, 0.8399, 0.0606], ["Se", 0.1648, 0.5057, 0.9997], ["Se", 0.1644, 0.5052, 0.1192], ["W", 0.498, 0.3388, 0.0604], ["Se", 0.1649, 0.0046, 0.9998], ["Se", 0.1631, 0.0051, 0.1207], ["W", 0.6652, 0.6721, 0.0601], ["Se", 0.3309, 0.3375, 0.9999], ["Se", 0.33, 0.3381, 0.1203], ["W", 0.8302, 0.0045, 0.0593], ["Se", 0.498, 0.6738, 0.0004], ["Se", 0.4977, 0.6715, 0.1204], ["W", 0.6644, 0.1722, 0.0601], ["Se", 0.3305, 0.8397, 0.0009], ["Se", 0.3303, 0.8386, 0.1211], ["W", 0.831, 0.5047, 0.0601], ["Se", 0.4971, 0.172, 0.0001], ["Se", 0.4983, 0.1728, 0.1209], ["W", 0.9973, 0.8381, 0.06], ["Se", 0.6645, 0.505, 0.9999], ["Se", 0.665, 0.5058, 0.1207], ["W", 0.9964, 0.3374, 0.0593], ["Se", 0.6628, 0.0051, 0.9994], ["Se", 0.6654, 0.0061, 0.1206], ["O", 0.996, 0.0025, 0.7328], ["O", 0.7891, 0.6661, 0.5622], ["O", 0.0479, 0.7577, 0.2444], ["Si", 0.8757, 0.4954, 0.7468], ["O", 0.9036, 0.9209, 0.5846], ["Hf", 0.598, 0.846, 0.4961], ["Hf", 0.1191, 0.153, 0.4563], ["O", 0.9996, 0.6425, 0.7302], ["Si", 0.527, 0.6487, 0.6087], ["Si", 0.3849, 0.8629, 0.8694], ["Hf", 0.0542, 0.3456, 0.2839], ["O", 0.4135, 0.3966, 0.2906], ["O", 0.1516, 0.3401, 0.7483], ["O", 0.8584, 0.1438, 0.6958], ["O", 0.415, 0.1204, 0.4644], ["O", 0.8704, 0.3598, 0.725], ["O", 0.9687, 0.0958, 0.4041], ["O", 0.4283, 0.7604, 0.7645], ["Hf", 0.9833, 0.165, 0.7486], ["Si", 0.0965, 0.7964, 0.3009], ["O", 0.9616, 0.1557, 0.4928], ["Si", 0.2271, 0.6217, 0.3236], ["O", 0.7048, 0.3623, 0.5534], ["O", 0.1765, 0.5936, 0.7953], ["Hf", 0.8191, 0.7309, 0.4808], ["O", 0.7006, 0.605, 0.3295], ["Si", 0.7638, 0.7966, 0.8088], ["O", 0.3694, 0.9407, 0.7165], ["O", 0.1522, 0.9548, 0.3118], ["O", 0.8193, 0.7189, 0.411], ["O", 0.9652, 0.7054, 0.3349], ["O", 0.4684, 0.6941, 0.4504], ["O", 0.2087, 0.7497, 0.3122], ["O", 0.3815, 0.5288, 0.8255], ["O", 0.1229, 0.4568, 0.6295], ["O", 0.2074, 0.1126, 0.5121], ["O", 0.9085, 0.8821, 0.8363], ["O", 0.2807, 0.8511, 0.8255], ["O", 0.8814, 0.4694, 0.8053], ["O", 0.2437, 0.3332, 0.4405], ["O", 0.0546, 0.6257, 0.42], ["Si", 0.3682, 0.1214, 0.4058], ["Hf", 0.857, 0.3101, 0.8415], ["O", 0.2599, 0.7074, 0.6055], ["O", 0.909, 0.7628, 0.6527], ["Hf", 0.3085, 0.688, 0.5395], ["O", 0.4803, 0.5405, 0.3911], ["Si", 0.0321, 0.6569, 0.4755], ["O", 0.6769, 0.7484, 0.6297], ["O", 0.005, 0.4221, 0.8855], ["O", 0.6289, 0.1531, 0.6875], ["O", 0.0862, 0.4968, 0.3479], ["Si", 0.559, 0.8858, 0.7906], ["O", 0.0733, 0.1952, 0.3081], ["O", 0.4898, 0.4975, 0.9066], ["Si", 0.8235, 0.7733, 0.6093], ["Hf", 0.1238, 0.6088, 0.8622], ["O", 0.8821, 0.8789, 0.3354], ["O", 0.2959, 0.7219, 0.8989], ["Si", 0.3672, 0.1738, 0.5138], ["O", 0.2365, 0.6263, 0.7029], ["O", 0.7603, 0.2475, 0.4873], ["O", 0.7309, 0.4784, 0.7312], ["O", 0.7942, 0.7283, 0.7622], ["Si", 0.4794, 0.6823, 0.3897], ["O", 0.5248, 0.8802, 0.8487], ["O", 0.2318, 0.5312, 0.2797], ["Hf", 0.8767, 0.0583, 0.555], ["Hf", 0.5651, 0.0857, 0.5114], ["O", 0.8795, 0.5264, 0.4902], ["O", 0.3975, 0.61, 0.6417], ["O", 0.1212, 0.868, 0.7672], ["Si", 0.8379, 0.7248, 0.3518], ["O", 0.5519, 0.9814, 0.2956], ["O", 0.0125, 0.785, 0.4833], ["Si", 0.793, 0.2377, 0.6861], ["O", 0.7885, 0.884, 0.4935], ["O", 0.7307, 0.1706, 0.3713], ["O", 0.346, 0.6692, 0.3635], ["O", 0.2027, 0.0753, 0.4047], ["Hf", 0.56, 0.9851, 0.3646], ["O", 0.9843, 0.2122, 0.5954], ["Si", 0.5093, 0.0775, 0.7297], ["Hf", 0.4072, 0.4825, 0.4689], ["O", 0.8444, 0.312, 0.6333], ["Hf", 0.5441, 0.3922, 0.7541], ["Hf", 0.0577, 0.0415, 0.3439], ["O", 0.6202, 0.5777, 0.4886], ["O", 0.8382, 0.4338, 0.3726], ["O", 0.6752, 0.232, 0.8725], ["O", 0.203, 0.0378, 0.8775], ["O", 0.702, 0.888, 0.7872], ["O", 0.3073, 0.5209, 0.5176], ["O", 0.5189, 0.5048, 0.5985], ["O", 0.4112, 0.0196, 0.3818], ["Hf", 0.8478, 0.1664, 0.4344], ["O", 0.4469, 0.1314, 0.5519], ["Hf", 0.6209, 0.4771, 0.5493], ["O", 0.5829, 0.031, 0.7707], ["Si", 0.9873, 0.4818, 0.3932], ["O", 0.0449, 0.3181, 0.215], ["O", 0.5959, 0.8298, 0.3736], ["O", 0.9604, 0.4033, 0.5513], ["Hf", 0.3073, 0.5252, 0.7599], ["Hf", 0.9564, 0.8145, 0.7226], ["O", 0.4389, 0.8821, 0.5122], ["O", 0.4408, 0.4764, 0.7324], ["O", 0.8658, 0.3079, 0.2952], ["O", 0.6488, 0.6832, 0.8435], ["Hf", 0.5438, 0.4216, 0.3391], ["O", 0.6307, 0.3106, 0.318], ["O", 0.5465, 0.4243, 0.8238], ["Si", 0.7619, 0.3065, 0.3348], ["O", 0.4482, 0.277, 0.3905], ["O", 0.4414, 0.3401, 0.5109], ["O", 0.6863, 0.0228, 0.5453], ["O", 0.5208, 0.7271, 0.5579], ["O", 0.4266, 0.9977, 0.9025], ["Hf", 0.0832, 0.8822, 0.8386], ["Si", 0.2504, 0.6017, 0.6466], ["O", 0.9755, 0.3584, 0.4255], ["O", 0.8998, 0.1863, 0.8084], ["O", 0.1503, 0.6657, 0.5073], ["Si", 0.5142, 0.5343, 0.8488], ["Si", 0.8326, 0.386, 0.5209], ["O", 0.4811, 0.1967, 0.7478], ["Hf", 0.237, 0.7714, 0.7529], ["Si", 0.9822, 0.3503, 0.6044], ["O", 0.6389, 0.01, 0.4486], ["O", 0.0306, 0.7113, 0.8707], ["H", 0.1131, 0.8102, 0.2199], ["H", 0.0924, 0.3888, 0.1914], ["H", 0.5888, 0.9637, 0.2671], ["H", 0.3721, 0.4484, 0.2806], ["H", 0.4667, 0.5558, 0.9242], ["H", 0.2906, 0.0538, 0.8882], ["H", 0.6298, 0.2838, 0.8691], ["H", 0.5164, 0.073, 0.8942]]}, "structure_after_r2scan": {"lattice_angstrom": [[11.424, 0.0, 0.0], [-5.712, 9.894, 0.0], [0.0, 0.0, 27.521]], "sites_fractional": [["W", 0.1808, 0.6729, 0.0616], ["Se", 0.8467, 0.338, 0.0004], ["Se", 0.8473, 0.3384, 0.122], ["W", 0.3475, 0.0058, 0.0621], ["Se", 0.0142, 0.6716, 0.0005], ["Se", 0.0135, 0.6717, 0.122], ["W", 0.18, 0.1709, 0.0614], ["Se", 0.8475, 0.8378, 0.0001], ["Se", 0.8473, 0.8385, 0.1218], ["W", 0.3478, 0.5043, 0.0612], ["Se", 0.0139, 0.1712, 0.0001], ["Se", 0.0125, 0.1695, 0.1213], ["W", 0.5135, 0.8391, 0.0619], ["Se", 0.1809, 0.5055, 0.0007], ["Se", 0.1816, 0.5058, 0.1209], ["W", 0.5141, 0.339, 0.0618], ["Se", 0.1814, 0.0048, 0.0009], ["Se", 0.1797, 0.0046, 0.1225], ["W", 0.6813, 0.6717, 0.0612], ["Se", 0.3465, 0.3365, 0.001], ["Se", 0.3464, 0.3378, 0.1223], ["W", 0.8467, 0.0042, 0.0608], ["Se", 0.5142, 0.6733, 0.0013], ["Se", 0.5144, 0.6714, 0.122], ["W", 0.6806, 0.1722, 0.0614], ["Se", 0.3471, 0.8399, 0.0018], ["Se", 0.3471, 0.8388, 0.1229], ["W", 0.8472, 0.5048, 0.0614], ["Se", 0.5136, 0.1725, 0.0011], ["Se", 0.5148, 0.1727, 0.1226], ["W", 0.0139, 0.8383, 0.0613], ["Se", 0.6807, 0.5045, 0.0006], ["Se", 0.6812, 0.5056, 0.1223], ["W", 0.0131, 0.3373, 0.0609], ["Se", 0.6795, 0.0051, 0.0005], ["Se", 0.6814, 0.0056, 0.122], ["O", 0.9922, 0.9946, 0.7327], ["O", 0.7825, 0.6622, 0.5625], ["O", 0.0372, 0.7543, 0.248], ["Si", 0.8661, 0.4834, 0.7447], ["O", 0.8951, 0.918, 0.5838], ["Hf", 0.5937, 0.8578, 0.4961], ["Hf", 0.1145, 0.1612, 0.4549], ["O", 0.9894, 0.6324, 0.7299], ["Si", 0.5223, 0.6504, 0.6073], ["Si", 0.385, 0.858, 0.8697], ["Hf", 0.051, 0.3559, 0.2833], ["O", 0.4087, 0.4012, 0.2926], ["O", 0.1476, 0.3325, 0.748], ["O", 0.8565, 0.1359, 0.6935], ["O", 0.4107, 0.1283, 0.4652], ["O", 0.8704, 0.3568, 0.7189], ["O", 0.9663, 0.1012, 0.4023], ["O", 0.4264, 0.7528, 0.7639], ["Hf", 0.9793, 0.1574, 0.7479], ["Si", 0.0954, 0.8042, 0.3024], ["O", 0.9531, 0.1546, 0.4912], ["Si", 0.2241, 0.6292, 0.3246], ["O", 0.6875, 0.3428, 0.5485], ["O", 0.1742, 0.5871, 0.7954], ["Hf", 0.8124, 0.7344, 0.4814], ["O", 0.7011, 0.612, 0.3301], ["Si", 0.7599, 0.7873, 0.8069], ["O", 0.3666, 0.9312, 0.7148], ["O", 0.1514, 0.9635, 0.3115], ["O", 0.8142, 0.7296, 0.4116], ["O", 0.9678, 0.7167, 0.339], ["O", 0.4713, 0.7045, 0.4504], ["O", 0.2102, 0.7604, 0.314], ["O", 0.3772, 0.5198, 0.8255], ["O", 0.1146, 0.4588, 0.6279], ["O", 0.1971, 0.1153, 0.5109], ["O", 0.9065, 0.8706, 0.8333], ["O", 0.2821, 0.8472, 0.825], ["O", 0.8651, 0.4474, 0.8024], ["O", 0.2384, 0.3434, 0.4414], ["O", 0.0502, 0.626, 0.4227], ["Si", 0.3665, 0.1324, 0.4065], ["Hf", 0.8508, 0.2987, 0.8422], ["O", 0.2552, 0.7115, 0.6075], ["O", 0.9064, 0.7601, 0.6517], ["Hf", 0.3076, 0.6997, 0.5416], ["O", 0.48, 0.5492, 0.3915], ["Si", 0.0271, 0.66, 0.4776], ["O", 0.6714, 0.7443, 0.6301], ["O", 0.0028, 0.4131, 0.8839], ["O", 0.6246, 0.143, 0.686], ["O", 0.0797, 0.5065, 0.3471], ["Si", 0.5567, 0.8786, 0.7902], ["O", 0.0713, 0.2047, 0.307], ["O", 0.4906, 0.4892, 0.906], ["Si", 0.8184, 0.7709, 0.6095], ["Hf", 0.1248, 0.6, 0.8631], ["O", 0.8805, 0.8868, 0.3347], ["O", 0.2965, 0.7163, 0.8987], ["Si", 0.3568, 0.1764, 0.5144], ["O", 0.232, 0.6197, 0.7032], ["O", 0.759, 0.2509, 0.4832], ["O", 0.721, 0.4655, 0.7285], ["O", 0.786, 0.7184, 0.7593], ["Si", 0.477, 0.69, 0.3897], ["O", 0.5235, 0.8735, 0.848], ["O", 0.2314, 0.5397, 0.281], ["Hf", 0.8731, 0.0591, 0.5543], ["Hf", 0.5644, 0.101, 0.5144], ["O", 0.8733, 0.5288, 0.4922], ["O", 0.3899, 0.6069, 0.6392], ["O", 0.1188, 0.8602, 0.7664], ["Si", 0.8373, 0.7343, 0.3524], ["O", 0.5462, 0.9967, 0.2962], ["O", 0.0052, 0.7872, 0.4838], ["Si", 0.7886, 0.2275, 0.6837], ["O", 0.7809, 0.8866, 0.4944], ["O", 0.7238, 0.1762, 0.3714], ["O", 0.3375, 0.671, 0.3666], ["O", 0.2021, 0.0876, 0.4039], ["Hf", 0.5529, 0.9926, 0.3642], ["O", 0.9924, 0.2156, 0.5917], ["Si", 0.5055, 0.0685, 0.7286], ["Hf", 0.4044, 0.4896, 0.4691], ["O", 0.8345, 0.2951, 0.6292], ["Hf", 0.5363, 0.382, 0.7532], ["Hf", 0.0557, 0.0509, 0.3422], ["O", 0.6176, 0.5746, 0.4878], ["O", 0.8319, 0.4391, 0.3745], ["O", 0.672, 0.219, 0.8757], ["O", 0.2018, 0.0314, 0.8756], ["O", 0.6997, 0.8808, 0.7859], ["O", 0.3092, 0.5352, 0.5172], ["O", 0.513, 0.5069, 0.5943], ["O", 0.406, 0.0288, 0.3824], ["Hf", 0.8419, 0.1678, 0.4323], ["O", 0.4332, 0.1324, 0.5531], ["Hf", 0.6168, 0.4747, 0.548], ["O", 0.5798, 0.0235, 0.7697], ["Si", 0.9825, 0.4857, 0.3934], ["O", 0.0363, 0.3301, 0.2155], ["O", 0.5893, 0.8365, 0.3712], ["O", 0.9533, 0.4007, 0.5498], ["Hf", 0.3038, 0.5175, 0.7604], ["Hf", 0.9527, 0.8064, 0.7227], ["O", 0.4375, 0.8943, 0.5147], ["O", 0.4352, 0.4684, 0.7311], ["O", 0.8622, 0.3152, 0.2969], ["O", 0.6448, 0.6748, 0.8416], ["Hf", 0.5421, 0.4311, 0.3401], ["O", 0.6256, 0.3174, 0.3187], ["O", 0.5413, 0.4158, 0.8224], ["Si", 0.7568, 0.3134, 0.3355], ["O", 0.4502, 0.2895, 0.3931], ["O", 0.4317, 0.3428, 0.5112], ["O", 0.6871, 0.035, 0.5453], ["O", 0.5195, 0.7369, 0.5583], ["O", 0.4256, 0.9922, 0.9022], ["Hf", 0.083, 0.8737, 0.838], ["Si", 0.244, 0.6, 0.6467], ["O", 0.9727, 0.3591, 0.4231], ["O", 0.8921, 0.1774, 0.8062], ["O", 0.1455, 0.6717, 0.5102], ["Si", 0.511, 0.5261, 0.8485], ["Si", 0.827, 0.3836, 0.519], ["O", 0.4757, 0.187, 0.7461], ["Hf", 0.2354, 0.7654, 0.7538], ["Si", 0.9781, 0.3465, 0.6024], ["O", 0.632, 0.0145, 0.4478], ["O", 0.0292, 0.7002, 0.8678], ["H", 0.0895, 0.7992, 0.2197], ["H", 0.0831, 0.3884, 0.1882], ["H", 0.5582, 0.0111, 0.2619], ["H", 0.3768, 0.4521, 0.2747], ["H", 0.4693, 0.5465, 0.9253], ["H", 0.2883, 0.0524, 0.8891], ["H", 0.6312, 0.2751, 0.8789], ["H", 0.5167, 0.0673, 0.895]]}, "definitions": "The barrier for holes is the channel's valence edge less the insulator's, and that for electrons is the insulator's conduction edge less the channel's. By our own rule, the glass's valence edge passes over one filled level for every 20 anions, which in oxides usually puts it 0.2 to 0.7 eV under the highest, and with nitrogen can put it further. Its conduction edge passes over up to as many empty levels that are spread over fewer than ten atoms.", "run_times": ["r²SCAN and HSE06 on the channel in our DFT code, 2 runs (3 to 12 atoms): 24 to 45 s each on 16 vCPUs (AMD EPYC, Intel Xeon).", "melt, quench and vibrations of the glass with PET-MAD, 6 runs (108 atoms): 848 to 2,033 s each on 4 vCPUs (AMD EPYC, Intel Xeon).", "r²SCAN relaxation of the glass in our DFT code, 6 runs (108 atoms): 125 to 521 s each on 16 vCPUs (AMD EPYC, Intel Xeon).", "levels of the glass in our DFT code, once with HSE06 and twice with dielectric-dependent PBE0, 6 runs (108 atoms): 339 to 556 s each on 16 vCPUs (AMD EPYC).", "melt and quench of the film with PET-MAD, 16 runs (138 atoms): 853 to 2,186 s each on 4 vCPUs (AMD EPYC, Intel Xeon).", "relaxation of the sheet on the film with PET-MAD and D3, 16 runs (174 atoms): 344 to 822 s each on 4 vCPUs (AMD EPYC).", "r²SCAN+rVV10 relaxation of the stack in our DFT code, 16 runs (174 atoms): 112 to 174 s each on 16 vCPUs (AMD EPYC)."]}